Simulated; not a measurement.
{"formula": "Na2LaAcS4", "space_group": "P2/m", "property": "electric field gradients and quadrupole couplings", "method": {"name": "r²SCAN+rVV10", "program": "dft", "known_error": "In our tests on 74 crystals, 83 quadrupole couplings of various elements lay typically 10% from the measured ones, and within 25% four times in five, though small ones can be far off."}, "notes": ["The gradients are for atoms at rest. Vzz is the tensor's principal value of largest size. A coupling is the size of eQVzz/h, for the isotope's tabulated quadrupole moment Q (Stone, IAEA, INDC(NDS)-0833, 2021). A site's number counts its element's sites in the structure's order.", "We haven't compared a gradient at Ac with measurement, so the known error doesn't cover it.", "The values leave out spin–orbit coupling.", "The remaining notes are on the crystal's structure and ground state.", "The gap in r²SCAN+rVV10 is typically 20 to 30% too narrow, by our tests."], "structure": {"cell": {"a": 7.019, "b": 4.277, "c": 7.413, "beta": 110.63}, "sites": [["Na", "1a", 0, 0, 0], ["Na", "1f", 0, 0.5, 0.5], ["La", "1e", 0.5, 0.5, 0], ["Ac", "1g", 0.5, 0, 0.5], ["S", "2m", 0.2595, 0, 0.7595], ["S", "2n", 0.2558, 0.5, 0.2449]], "relaxed_in": "r²SCAN+rVV10", "starting_structure": "a calculated one from the Alexandria database"}, "values": {"sites": {"Na1": {"Vzz_1e21_V_per_m2": 0.113, "asymmetry": 0.62, "Vzz_axis": "at 48° to its shortest bond (to S)", "isotope": "23Na", "quadrupole_coupling_size_MHz": 0.284, "highest_NQR_line_MHz": 0.151}, "Na2": {"Vzz_1e21_V_per_m2": 0.172, "asymmetry": 0.39, "Vzz_axis": "at 62° to its shortest bond (to S)", "isotope": "23Na", "quadrupole_coupling_size_MHz": 0.434, "highest_NQR_line_MHz": 0.222}, "La": {"Vzz_1e21_V_per_m2": 4.52, "asymmetry": 0.15, "isotope": "139La", "quadrupole_coupling_size_MHz": 22.5, "highest_NQR_line_MHz": 4.81}, "Ac": {"Vzz_1e21_V_per_m2": 12.5, "asymmetry": 0.29}, "S1": {"Vzz_1e21_V_per_m2": -0.72, "asymmetry": 0.45, "isotope": "33S", "quadrupole_coupling_size_MHz": 1.21, "highest_NQR_line_MHz": 0.627}, "S2": {"Vzz_1e21_V_per_m2": 0.69, "asymmetry": 0.35, "isotope": "33S", "quadrupole_coupling_size_MHz": 1.15, "highest_NQR_line_MHz": 0.588}}}, "ground_state": {"method": "r²SCAN+rVV10", "program": "dft", "energy_above_hull_meV_per_atom": 7, "magnetic_order": "none"}, "run_times": {"this_property": ["r²SCAN+rVV10 single point with electric field gradients (8 atoms, 200 k-points): 31 s on 4 vCPUs (Intel Xeon)."]}}